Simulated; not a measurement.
{"property": "XPS core-level shifts at a defect", "host": "monoclinic ZrO₂", "formula": "ZrO2", "space_group": "P2_1/c", "defect": "Al on a site of Zr next to Ta on a site of Zr", "symbol": "Al_Zr–Ta_Zr(0)", "charge": 0, "series": ["Core-level shifts of Al in monoclinic ZrO₂", "Core-level shifts of Ta in monoclinic ZrO₂", "Core-level shifts of the host's atoms around a guest on a site of Zr next to Ta on a site of Zr in monoclinic ZrO₂"], "method": "Every value is calculated by DFT, and not measured, in the plane-wave PAW program VASP 6.6.1. The cell has 144 sites, on a lattice from r²SCAN in our DFT code, with one mean-value k-point, a cutoff of 410 eV and the PAW files Al_GW, O, Ta_pv and Zr_sv. The start is the lowest state of this charge in an earlier search of many sites, shapes and spins, in r²SCAN and HSE06. Its relaxation is in the meta-GGA r²SCAN, as a closed shell. That state's bonds, charges and core levels are used to choose at most three atoms, within 5.5 Å of the defect. On that structure, r²SCAN, the screened hybrid HSE06 and the GGA PBEsol give each one's binding energy as the difference of two total energies (ΔSCF), without and with a whole core hole. Its electron leaves the cell, the valence electrons relax, and the atoms and the other core electrons are held. The hole has no spin, and there is no spin–orbit coupling. Such an energy holds a constant of the PAW file, so only its shift is given, from a reference in the same supercell. Our own code aligns each cell with the perfect one by its far atoms' core levels, and takes out the potential of a charged defect's images, as Kumagai and Oba's point charges (Phys. Rev. B 89, 195205) in the crystal's calculated static permittivity. Bader charges are from critic2, with the smooth valence density summed in the whole density's basins, so they can differ from all-electron ones. The warm-ups start from neutral atoms' density, which in a charged cell draws a harmless warning from VASP's mixer (BRMIX).", "definitions": "A positive shift is to a higher binding energy. It's that between two peaks of one sample, with one Fermi level, in the limit of few defects. A defect that moves the Fermi level also moves all the peaks together, which isn't counted. A charged defect's own potential is counted, with no screening by free carriers or by a nearby defect of the other sign. The initial-state part is from the Kohn–Sham core level in the ground state, and the screening part is the rest, which is negative where the electrons screen the hole better than at the reference. The final state is the one that an SCF with a closed shell reached, and there are no satellites, widths or intensities. Few atoms lie beside a dilute defect, so a shift doesn't show that its peak could be seen. A small v is a vacancy.", "lab_check": "This method missed its lab check, whose mark was a mean miss of 25%. On 36 shifts of a host's atom with one or two known bonds changed, r²SCAN's mean miss was 0.63 eV, or 56% of the measured shifts' mean size (59% in HSE06 and 52% in PBEsol). Of the 34 that were measured at 0.3 eV or more, it gave 33 the right sign and 1 almost no shift, but it gave the smaller shift of Si–H in silicon the wrong sign. All are lines of O, C, Si, Ge or As, so no metal's line was checked, and none was measured at a lone defect in a bulk crystal. They are of the same bond at a surface, at an interface or in a film, where its strain, screening and charge differ. Our shift was too large in 13 of the 14 where our defect was charged (mostly O–H), and too small in 15 of the 22 where it was neutral. On 6 shifts between two forms of a guest, mostly in heavily doped or implanted samples, r²SCAN's mean miss was 2.55 eV (89%), with every sign right. Most of that miss is from two shifts in SiO₂ between forms of opposite charge, which it made about 2.5 times too large.", "known_error": "In our tests in r²SCAN, a cell about twice as large moved 35 shifts at 16 charged defects by a mean 0.02 eV (1.5% of their mean size) and at most 0.08, and 12 shifts at 6 neutral ones by a mean 0.04 eV (6%) and at most 0.15, at a deep defect in silicon. A cutoff of 600 eV with harder PAW files for the light elements moved 20 shifts by a mean 0.01 eV (0.7%). Like atoms' core levels in the perfect cells differ by up to 0.04 eV, and mostly by under 0.01, so a shift of under 0.1 eV means little. Searching 61 defects again, with three times the random moves, found a lower state at 7 of their 183 stable charges (4%).", "notes": ["In our tests on a few gas molecules, the frozen core of this PAW file for Al put two Al 2p shifts a mean 0.15 eV (12%) off all-electron ΔSCF's in PySCF.", "In our test on one pair of gas molecules, the frozen core of this PAW file for Ta made the Ta 4f shift 16% larger than all-electron ΔSCF's in PySCF."], "lines": [{"line": "Al 2p", "atom": "Al1", "which": "the defect's own Al", "neighbours_in_r²SCAN": "6 O at 1.86 to 2.09 Å", "Bader_charge_in_r²SCAN_e": 2.52, "against": "the line of Al_Zr(-1) in the same crystal", "shift_eV": {"r²SCAN": 0.14, "HSE06": 0.14, "PBEsol": 0.13}, "agreement_between_methods": "The three methods agree on the sign. They span 0.01 eV, or 7% of their mean size.", "parts_in_r²SCAN_eV": {"initial_state": 0.13, "screening": 0.01}, "alignment_and_images_included_in_r²SCAN_eV": 0.09, "reference_sites_in_r²SCAN": [{"neighbours": "6 O at 1.86 to 2.14 Å", "Bader_charge_e": 2.52}]}, {"line": "Ta 4f", "atom": "Ta2", "which": "the defect's own Ta", "neighbours_in_r²SCAN": "7 O at 1.94 to 2.29 Å", "Bader_charge_in_r²SCAN_e": 2.92, "against": "the line of Ta_Zr(+1) in the same crystal", "shift_eV": {"r²SCAN": -0.4, "HSE06": -0.42, "PBEsol": -0.38}, "agreement_between_methods": "The three methods agree on the sign. They span 0.04 eV, or 10% of their mean size.", "parts_in_r²SCAN_eV": {"initial_state": -0.41, "screening": 0.01}, "alignment_and_images_included_in_r²SCAN_eV": -0.25, "reference_sites_in_r²SCAN": [{"neighbours": "7 O at 1.94 to 2.22 Å", "Bader_charge_e": 2.94}]}, {"line": "O 1s", "atom": "O9", "which": "the O whose bonds the defect changes most, or one of several such, which is on or near a site of its own, 2.0 Å from the nearest part of the defect", "neighbours_in_r²SCAN": "1 Al at 2.02 Å, 1 Ta at 2.05 Å and 1 Zr at 2.15 Å", "Bader_charge_in_r²SCAN_e": -1.35, "against": "the line of O on the same kind of site in the perfect crystal", "shift_eV": {"r²SCAN": 0.07, "HSE06": 0.06, "PBEsol": 0.06}, "shift_from_the_mean_line_of_all_its_sites_eV": {"r²SCAN": -0.15, "HSE06": -0.19, "PBEsol": -0.17}, "agreement_between_methods": "The three methods agree that it's within 0.1 eV of zero. They span 0.01 eV.", "parts_in_r²SCAN_eV": {"initial_state": 0.08, "screening": -0.01}, "alignment_and_images_included_in_r²SCAN_eV": -0.16, "reference_sites_in_r²SCAN": [{"share": 0.5, "neighbours": "4 Zr at 2.15 to 2.27 Å", "Bader_charge_e": -1.36, "shift_from_the_mean_eV": 0.22}, {"is_this_atom's": true, "share": 0.5, "neighbours": "3 Zr at 2.05 to 2.16 Å", "Bader_charge_e": -1.3, "shift_from_the_mean_eV": -0.22}]}], "structure_in_r²SCAN": {"shape": "One Al lies on a 7-fold site of Zr, with 6 O at 1.86 to 2.09 Å. One Ta lies on a 7-fold site of Zr, with 7 O at 1.94 to 2.29 Å. Those two atoms are 3.58 Å apart.", "largest_force_eV_per_Å": 0.03, "triplet_above_the_closed_shell_at_this_structure_and_k_point_eV": 4.19, "nearest_and_most_shifted_atoms": {"columns": "atom, x, y and z (Å from the defect's middle), Bader charge (e), and initial-state shift (eV; Al 2p, O 1s, Ta 4f and Zr 3d) from its own site in the perfect crystal, or for one of the defect's own atoms from its reference", "rows": ["Al1 0.153 1.103 -1.404 +2.52 +0.13", "Ta2 -0.153 -1.102 1.405 +2.92 -0.41", "O3 -1.410 2.104 -1.521 -1.39 -0.30", "O4 -0.530 0.334 -3.040 -1.38 -0.21", "O5 -1.348 0.244 2.138 -1.25 +0.46", "O6 1.509 -0.319 0.706 -1.25 -0.22", "O7 -1.762 -2.247 1.101 -1.27 +0.33", "O8 0.923 2.216 0.082 -1.43 -0.29", "O9 -0.769 -0.403 -0.423 -1.35 +0.08", "O10 1.701 -0.028 -2.041 -1.43 -0.33", "O11 0.471 -2.580 2.750 -1.33 +0.18", "O12 1.279 2.528 -2.446 -1.40 -0.19", "O13 0.899 -0.123 3.097 -1.33 +0.12", "O14 0.883 -2.746 0.195 -1.34 -0.04", "Zr15 -2.222 1.433 -3.410 +2.66 -0.12", "Zr16 -2.550 -1.555 -0.792 +2.67 +0.25"]}, "references": {"Al_Zr(-1)": "One Al lies on a 7-fold site of Zr, with 6 O at 1.86 to 2.14 Å.", "Ta_Zr(+1)": "One Ta lies on a 7-fold site of Zr, with 7 O at 1.94 to 2.22 Å."}, "primitive_cell_Å": ["5.1534 0.0000 -0.0098", "0.0000 5.2249 0.0000", "-0.8617 0.0000 5.2606"], "supercell_matrix": [[-1, -2, -1], [1, -2, 1], [-2, 1, 1]], "nearest_image_Å": 12.5}, "run_times": ["r²SCAN relaxation in VASP, with core levels and a triplet's single point, 3 runs (144 atoms): 687 to 1,235 s each on 16 vCPUs (AMD EPYC, Intel Xeon).", "r²SCAN relaxation of the perfect cell in VASP, with core levels and Bader charges (144 atoms): 405 s on 16 vCPUs (AMD EPYC).", "r²SCAN single point in VASP, and its Bader charges in critic2, 4 runs (144 atoms): 170 to 333 s each on 16 vCPUs (AMD EPYC).", "r²SCAN single points without a core hole and with each, in VASP, from a semilocal warm-up, 4 runs (144 atoms): 319 to 1,395 s each on 16 vCPUs (AMD EPYC).", "HSE06 single point without a core hole, in VASP, from a semilocal warm-up, 4 runs (144 atoms): 950 to 1,351 s each on 16 vCPUs (AMD EPYC).", "HSE06 single point with a core hole, in VASP, from a semilocal warm-up, 7 runs (144 atoms): 879 to 1,692 s each on 16 vCPUs (AMD EPYC, Intel Xeon).", "PBEsol single points without a core hole and with each, in VASP, from a semilocal warm-up, 4 runs (144 atoms): 235 to 731 s each on 16 vCPUs (AMD EPYC).", "PBEsol single point without a core hole, in VASP, from a semilocal warm-up (144 atoms): 140 s on 16 vCPUs (AMD EPYC)."]}